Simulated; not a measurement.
{"formula": "Ag2InGa6", "space_group": "C2/m", "property": "plasma frequency and Fermi velocity", "method": {"name": "r²SCAN", "program": "The DFT code and BoltzTraP2 26.3.1", "known_error": "In our tests on 28 metals, its plasma frequencies missed the measured ones by 13% in the median and were mostly too high, most of all in the magnets Fe and FeSn, at 1.7 and 2.6 times the measured."}, "notes": ["BoltzTraP2 interpolated the bands from 2444 irreducible k-points. The sums over the Fermi surface are at 300 K, without spin–orbit coupling. The plasma frequency is Drude's, unscreened. All electrons are taken to have one mean free path λ, which isn't calculated. Correlations that make electrons heavier are left out."], "values": {"plasma_frequency_eV": 6.69, "rms_fermi_velocity_1e5_m_per_s": 10.1, "resistivity_times_mean_free_path_1e-16_ohm_m2": 11.7, "lowest_plasma_frequency_eV": 5.91, "highest_plasma_frequency_eV": 7.18, "resistivity_times_mean_free_path_along_best_axis_1e-16_ohm_m2": 10.4, "resistivity_times_mean_free_path_along_worst_axis_1e-16_ohm_m2": 14.3}, "structure": {"cell": {"a": 11.299, "b": 5.412, "c": 6.136, "beta": 112.39}, "sites": [["Ag", "4i", 0.4013, 0, 0.1007], ["In", "2a", 0, 0, 0], ["Ga", "4h", 0, 0.237, 0.5], ["Ga", "8j", 0.2392, 0.2499, 0.2835]], "relaxed_in": "r²SCAN", "starting_structure": "a calculated one from the Alexandria database"}, "ground_state": {"method": "r²SCAN", "program": "dft", "energy_above_hull_meV_per_atom": 99, "magnetic_order": "none"}, "notes_on_the_results": {"notes": ["The plasma frequency is 7.18 eV along a, 6.90 along b and 5.91 normal to the ab plane, with a root mean square of 6.69. On their own k-mesh, these sums have 0.32 states per eV and atom at the Fermi level.", "The resistivity times λ is 10.4 × 10⁻¹⁶ Ω m² along a, 11.1 along b and 14.3 normal to the ab plane, with a harmonic mean of 11.7."]}, "run_times": {"this_property": ["r²SCAN single point with band energies, 8 runs (9 atoms, 288 k-points): from 12 s (bands at 139 k-points) to 42 s (bands at 1,222 k-points) on 16 vCPUs (AMD EPYC), summing to 2.8 min.", "BoltzTraP2, band interpolation and Boltzmann transport, 4 runs (9 atoms): from 15 s (6 bands, 139 irreducible k-points) to 45 s (7 bands, 2,444 irreducible k-points) on 4 vCPUs (AMD EPYC), summing to 92 s.", "Together these used 50 vCPU-minutes."]}}